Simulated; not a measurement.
{"formula": "GeH4", "space_group": "P2_12_12_1", "property": "electric field gradients and quadrupole couplings", "method": {"name": "r²SCAN+rVV10", "program": "dft", "known_error": "In our tests on 74 crystals, 83 quadrupole couplings of various elements lay typically 10% from the measured ones, and within 25% four times in five, though small ones can be far off."}, "notes": ["The gradients are for atoms at rest. Vzz is the tensor's principal value of largest size. A coupling is the size of eQVzz/h, for the isotope's tabulated quadrupole moment Q (Stone, IAEA, INDC(NDS)-0833, 2021). A site's number counts its element's sites in the structure's order.", "Our tests had no ²H.", "The remaining notes are on the crystal's structure and ground state.", "In a crystal of molecules, the gap in r²SCAN+rVV10 was typically 35 to 45% narrower than by G₀W₀ in our tests."], "structure": {"cell": {"a": 4.51, "b": 7.151, "c": 7.958}, "sites": [["Ge", "4a", 0.1519, 0.0098, 0.3519], ["H", "4a", 0.0348, 0.5496, 0.3037], ["H", "4a", 0.0445, 0.4255, 0.0123], ["H", "4a", 0.1018, 0.1265, 0.8069], ["H", "4a", 0.2134, 0.8082, 0.9153]], "relaxed_in": "r²SCAN+rVV10", "starting_structure": "a measured one, of the deuterated compound, from the Crystallography Open Database"}, "values": {"sites": {"Ge": {"Vzz_1e21_V_per_m2": -0.44, "asymmetry": 0.79, "Vzz_axis": "at 13° to the line to its nearest atom, an H", "isotope": "73Ge", "quadrupole_coupling_size_MHz": 2.07, "highest_NQR_line_MHz": 0.326}, "H1": {"Vzz_1e21_V_per_m2": 1.31, "asymmetry": 0.01, "isotope": "2H", "quadrupole_coupling_size_MHz": 0.09, "highest_NQR_line_MHz": 0.068}, "H2": {"Vzz_1e21_V_per_m2": 1.31, "asymmetry": 0.01, "isotope": "2H", "quadrupole_coupling_size_MHz": 0.091, "highest_NQR_line_MHz": 0.068}, "H3": {"Vzz_1e21_V_per_m2": 1.33, "asymmetry": 0.0, "isotope": "2H", "quadrupole_coupling_size_MHz": 0.092, "highest_NQR_line_MHz": 0.069}, "H4": {"Vzz_1e21_V_per_m2": 1.32, "asymmetry": 0.0, "isotope": "2H", "quadrupole_coupling_size_MHz": 0.091, "highest_NQR_line_MHz": 0.069}}}, "ground_state": {"method": "r²SCAN+rVV10", "program": "dft", "energy_above_hull_meV_per_atom": 104, "magnetic_order": "none"}, "notes_on_the_results": {"notes": ["By Löwdin's projections, Ge's p orbital along the axis of Vzz holds 0.86 electrons, and the two across it 0.86 each on average. These counts move charge from anions to cations, so they compare only between sites with like neighbours, and to about 0.03 electron. In our tests an imbalance of under 0.2 electron followed the gradient poorly.", "The remaining notes are on the crystal's structure and ground state.", "Its volume ends 6% smaller than in the measured structure from which it began. The calculation leaves out thermal and zero-point expansion."]}, "run_times": {"this_property": ["r²SCAN+rVV10 single point with electric field gradients (20 atoms, 144 k-points): 4 s on 16 vCPUs (AMD EPYC).", "r²SCAN+rVV10 single point (20 atoms, 144 k-points): 7 s on 16 vCPUs (AMD EPYC).", "Together these used 2.9 vCPU-minutes."]}}